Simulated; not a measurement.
{"formula": "ScMoGe", "space_group": "Pnma", "property": "Bader charges", "method": {"name": "r²SCAN, with Bader's analysis of the density", "program": "our DFT code", "known_error": "In our tests on over 100 crystals, our DFT code's and VASP's mean charges of an element differed by 0.01 e in the median, and by about 0.3 e at most, in perchlorates, where our DFT code's match a calculation with all the electrons."}, "notes": ["A Bader charge is not an oxidation state: in a salt it's usually smaller, and in an alloy it also counts how the atoms share the space.", "Our own script averages the atoms' charges, and gives any maximum of the density on a bond between two like atoms of a non-metal or metalloid to those atoms.", "Electrons between the atoms, as in an electride, count as an atom's unless the density has a maximum there."], "values": {"mean_charges_e": {"Sc": 1.5, "Mo": -0.13, "Ge": -1.37}, "mean_basin_volumes_Å3": {"Sc": 11.2, "Mo": 19.4, "Ge": 21.8}}, "structure": {"cell": {"a": 7.077, "b": 3.567, "c": 8.305}, "sites": [["Sc", "4c", 0.05, 0.25, 0.1651], ["Mo", "4c", 0.1206, 0.25, 0.5555], ["Ge", "4c", 0.2491, 0.25, 0.8594]], "relaxed_in": "r²SCAN", "starting_structure": "a calculated one from the Open Quantum Materials Database"}, "ground_state": {"method": "r²SCAN", "program": "our DFT code", "energy_above_hull_meV_per_atom": 0, "magnetic_order": "none"}, "run_times": {"this_property": ["Our DFT code, r²SCAN single point with Bader charges (12 atoms, 400 k-points): 47 s on 4 vCPUs (AMD EPYC)."]}}